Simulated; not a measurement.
{"formula": "Li10N3At", "space_group": "P-6m2", "property": "electric field gradients and quadrupole couplings", "method": {"name": "r²SCAN", "program": "dft", "known_error": "In our tests on 74 crystals, 83 quadrupole couplings of various elements lay typically 10% from the measured ones, and within 25% four times in five, though small ones can be far off."}, "notes": ["The gradients are for atoms at rest. Vzz is the tensor's principal value of largest size. A coupling is the size of eQVzz/h, for the isotope's tabulated quadrupole moment Q (Stone, IAEA, INDC(NDS)-0833, 2021). A site's number counts its element's sites in the structure's order.", "Spin–orbit coupling is left out, which can move the gradients at and beside At. In our tests it moved some heavy elements' by next to nothing, and Bi's in Bi₂Se₃ by over half.", "We haven't compared a gradient at At with measurement, so the known error doesn't cover it.", "The remaining notes are on the crystal's structure and ground state.", "Nearly all the compounds of At from which the hull is built are copies of like elements' compounds, so a missing competing phase is likelier than usual.", "Spin–orbit coupling, left out unless a result names it, is strong in At. In our r²SCAN tests it raised four astatides' formation energies by 0.2 eV per At atom, lowered KAtF₄'s by as much, and narrowed the astatides' gaps by up to 0.9 eV.", "The gap in r²SCAN is typically 20 to 30% too narrow, by our tests."], "structure": {"cell": {"a": 7.462, "c": 3.944}, "sites": [["Li", "1a", 0, 0, 0], ["Li", "3j", 0.1595, 0.8405, 0], ["Li", "3j", 0.554, 0.446, 0], ["Li", "3k", 0.8412, 0.1588, 0.5], ["N", "3j", 0.8424, 0.1576, 0], ["At", "1d", "1/3", "2/3", 0.5]], "relaxed_in": "r²SCAN", "starting_structure": "a guess, made by putting other elements into another crystal's structure, with its cell estimated from like compounds, by learned potentials and a fit to DFT's volumes"}, "values": {"sites": {"Li1": {"Vzz_1e21_V_per_m2": 0.34, "asymmetry": 0.0, "isotope": "7Li", "quadrupole_coupling_size_MHz": 0.331, "highest_NQR_line_MHz": 0.165}, "Li2": {"Vzz_1e21_V_per_m2": -0.51, "asymmetry": 0.08, "isotope": "7Li", "quadrupole_coupling_size_MHz": 0.49, "highest_NQR_line_MHz": 0.245}, "Li3": {"Vzz_1e21_V_per_m2": -0.73, "asymmetry": 0.09, "isotope": "7Li", "quadrupole_coupling_size_MHz": 0.709, "highest_NQR_line_MHz": 0.355}, "Li4": {"Vzz_1e21_V_per_m2": -0.73, "asymmetry": 0.01, "isotope": "7Li", "quadrupole_coupling_size_MHz": 0.702, "highest_NQR_line_MHz": 0.351}, "N": {"Vzz_1e21_V_per_m2": 0.76, "asymmetry": 0.44, "Vzz_axis": "along c (towards a neighbouring Li)", "isotope": "14N", "quadrupole_coupling_size_MHz": 0.375, "highest_NQR_line_MHz": 0.322}, "At": {"Vzz_1e21_V_per_m2": -7.37, "asymmetry": 0.0}}}, "ground_state": {"method": "r²SCAN", "program": "dft", "energy_above_hull_meV_per_atom": 0, "magnetic_order": "none"}, "notes_on_the_results": {"notes": ["By Löwdin's projections, N's p orbital along the axis of Vzz holds 1.62 electrons, and the two across it 1.66 each on average. These counts move charge from anions to cations, so they compare only between sites with like neighbours, and to about 0.03 electron. In our tests an imbalance of under 0.2 electron followed the gradient poorly."]}, "run_times": {"this_property": ["r²SCAN single point with electric field gradients (14 atoms, 250 k-points): 19 s on 4 vCPUs (Intel Xeon).", "r²SCAN single point (14 atoms, 250 k-points): 22 s on 4 vCPUs (Intel Xeon).", "Together these used 2.7 vCPU-minutes."]}}